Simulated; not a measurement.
{"formula": "C25H30Cl2FeN6O8", "space_group": "P1", "property": "spin–orbit splittings at the band edges", "method": {"name": "r²SCAN with spin–orbit coupling", "program": "dft", "known_error": "In our tests on 11 semiconductors with no atom heavier than tellurium, r²SCAN's split-off energies were typically 5% under the measured ones (in Carrier and Wei, arXiv:cond-mat/0403409), while its gaps are usually too narrow, and its spin splittings have had only one test against measurement (Sakano et al., arXiv:1205.3005)."}, "notes": ["The bands, and so the gap, were made self-consistent with spin–orbit coupling, with no atom moved.", "Coordinates of k are in the reciprocal axes of the conventional cell.", "The remaining notes are on the crystal's structure and ground state.", "In a crystal of molecules, the gap in r²SCAN+rVV10 was typically 35 to 45% narrower than by G₀W₀ in our tests."], "structure": {"cell": {"a": 8.282, "b": 9.682, "c": 10.442, "alpha": 63.26, "beta": 67.95, "gamma": 86.24}, "sites": [["N", "1a", 0, 0, 0], ["N", "1a", 0.0134, 0.2925, 0.8122], ["N", "1a", 0.0956, 0.2364, 0.0533], ["N", "1a", 0.6904, 0.1061, 0.0212], ["N", "1a", 0.776, 0.0435, 0.2565], ["N", "1a", 0.8076, 0.3653, 0.0307], ["H", "1a", 0.0126, 0.1279, 0.2929], ["H", "1a", 0.0524, 0.4979, 0.1867], ["H", "1a", 0.0474, 0.587, 0.3033], ["H", "1a", 0.1184, 0.2325, 0.6254], ["H", "1a", 0.1653, 0.1481, 0.4339], ["H", "1a", 0.1883, 0.9527, 0.6781], ["H", "1a", 0.2175, 0.6946, 0.8725], ["H", "1a", 0.2304, 0.4723, 0.6839], ["H", "1a", 0.2489, 0.5793, 0.1678], ["H", "1a", 0.2875, 0.2833, 0.7267], ["H", "1a", 0.274, 0.3382, 0.3503], ["H", "1a", 0.3039, 0.0262, 0.0748], ["H", "1a", 0.3972, 0.1851, 0.3402], ["H", "1a", 0.4401, -0.0105, 0.9166], ["H", "1a", 0.399, 0.8514, 0.1141], ["H", "1a", 0.4633, 0.4819, 0.7937], ["H", "1a", 0.4987, 0.4281, 0.0383], ["H", "1a", 0.4793, 0.8103, 0.5686], ["H", "1a", 0.5054, 0.5245, 0.3424], ["H", "1a", 0.6299, 0.8758, 0.6216], ["H", "1a", 0.6328, 0.7088, 0.2279], ["H", "1a", 0.6813, 0.7295, 0.5582], ["H", "1a", 0.7195, 0.5423, 0.3328], ["H", "1a", 0.7206, 0.7857, 0.9521], ["H", "1a", 0.7227, 0.3082, 0.2633], ["H", "1a", 0.795, 0.3715, 0.7591], ["H", "1a", 0.8446, 0.7184, 0.7338], ["H", "1a", 0.8927, 0.1702, 0.7423], ["H", "1a", 0.9812, 0.5147, 0.6475], ["H", "1a", 0.974, 0.844, 0.2231], ["Fe", "1a", 0.8894, 0.1687, 0.0403], ["C", "1a", 0.0199, 0.862, 0.1043], ["C", "1a", 0.0207, 0.1853, 0.7447], ["C", "1a", 0.0587, 0.0314, 0.8491], ["C", "1a", 0.0964, 0.7472, 0.0651], ["C", "1a", 0.1111, 0.5948, 0.1878], ["C", "1a", 0.1159, 0.2058, 0.1851], ["C", "1a", 0.1409, 0.9247, 0.7998], ["C", "1a", 0.158, 0.781, 0.9088], ["C", "1a", 0.1965, 0.3514, 0.7741], ["C", "1a", 0.22, 0.3332, 0.9153], ["C", "1a", 0.2604, 0.2694, 0.1861], ["C", "1a", 0.275, 0.2327, 0.3362], ["C", "1a", 0.3663, 0.4043, 0.9068], ["C", "1a", 0.3864, 0.3723, 0.0427], ["C", "1a", 0.4199, 0.975, 0.0315], ["C", "1a", 0.5704, 0.0491, 0.0241], ["C", "1a", 0.6177, 0.8352, 0.5433], ["C", "1a", 0.6381, 0.5844, 0.2644], ["C", "1a", 0.7033, 0.9531, 0.3848], ["C", "1a", 0.7081, 0.5517, 0.1275], ["C", "1a", 0.7424, 0.6663, 0.9758], ["C", "1a", 0.7444, 0.4019, 0.1485], ["C", "1a", 0.8103, 0.6294, 0.8529], ["C", "1a", 0.841, 0.4775, 0.8838], ["C", "1a", 0.9067, 0.4211, 0.7633], ["O", "1a", 0.0432, 0.8442, 0.4562], ["O", "1a", 0.2036, 0.7247, 0.6162], ["O", "1a", 0.2349, 0.6632, 0.4132], ["O", "1a", 0.352, 0.9114, 0.354], ["O", "1a", 0.537, 0.1732, 0.5438], ["O", "1a", 0.6068, 0.2774, 0.6856], ["O", "1a", 0.7035, 0.0386, 0.6948], ["O", "1a", 0.831, 0.275, 0.4641], ["Cl", "1a", 0.2089, 0.7867, 0.4589], ["Cl", "1a", 0.6698, 0.1916, 0.5961]], "relaxed_in": "r²SCAN+rVV10", "starting_structure": "a measured one from the Crystallography Open Database"}, "values": {"r²SCAN_gap_without_the_coupling_eV": 2.4, "r²SCAN_gap_with_the_coupling_eV": 2.39, "valence_top_at": "near k = (0, 0.33, −0.17)", "conduction_bottom_at": "zone-boundary point k = (0.5, 0, 0)", "valence_spin_splitting_meV": 3, "valence_spin_splitting_coefficient_α_eV_Å": "under 0.05", "conduction_spin_splitting_meV": 0, "conduction_spin_splitting_coefficient_α_eV_Å": "under 0.05"}, "ground_state": {"method": "r²SCAN+rVV10", "program": "dft", "energy_above_hull_meV_per_atom": 431, "magnetic_order": "none"}, "notes_on_the_results": {"notes": ["Without the coupling, the valence edge at Γ has three levels within 126 meV. With it, the second pair of levels there lies 86 meV lower than the first, and the third 154 meV lower. The closest fit to one threefold level has a split-off energy of 76 meV, with the reverse of the coupling's sign in p orbitals. That doesn't count as a value, since unrelated levels can fit an energy so far under their spread by chance.", "Without the coupling, the conduction edge isn't a threefold level that lies clear of the other bands, so it gets no split-off energy.", "Spins at the valence edge: the band's two branches lie 2.7 meV apart. The edge lies 0.127 Å⁻¹ from the zone-boundary point k = (0, 0.5, 0), where time reversal makes them meet, and 1.1 meV higher than the band there. Near that point they have no splitting that is linear in k, or one with a coefficient under 0.05 eV Å. The fit gives about 0.020, which is too small to be resolved here.", "Spins at the conduction edge: the band's two branches lie within 1 meV of each other. Near the zone-boundary point k = (0.5, 0, 0) they have no splitting that is linear in k, or one with a coefficient under 0.05 eV Å.", "The remaining notes are on the crystal's structure and ground state.", "Its volume ends 8% smaller than in the measured structure from which it began. The calculation leaves out thermal and zero-point expansion."]}, "run_times": {"this_property": ["r²SCAN single point, 2 runs (72 atoms): 29 s (18 k-points) and 46 s (64 k-points) on 16 vCPUs (Intel Xeon).", "r²SCAN single point with band energies, 3 runs (72 atoms, 18 k-points): from 47 s (bands at 15 k-points) to 2.0 min (bands at 68 k-points) on 16 vCPUs (Intel Xeon), summing to 4.1 min.", "r²SCAN+SOC single point with band energies (72 atoms, 18 k-points, with a search for the band edges over many further k-points): 4.6 min on 16 vCPUs (Intel Xeon).", "Together these used 2.6 vCPU-hours."]}}